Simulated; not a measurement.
{"formula": "Zr2AuIn", "space_group": "P4/mmm", "property": "optical response and colour of a metal", "method": {"name": "r²SCAN", "program": "dft", "known_error": "In our tests on 21 metals, its reflectance near 633 nm missed the measured one by 4 percentage points in the median, but by 19 to 28 in copper, TiN and AuAl₂, and in an earlier test by 38 in VN."}, "notes": ["The spectrum is that of independent particles, without local fields or spin–orbit coupling. The free electrons' damping isn't calculated, but taken as 0.1 eV. The transitions between bands are smeared by 0.1 eV, and their lifetimes, which would smooth peaks and dips, are left out.", "A reflectance is a flat surface's at normal incidence, and the colour is that of its mirror reflection in daylight. They and ε are means over polarisations. The film is free-standing and has that mean ε, and the sunlight is AM1.5G. The sphere is far smaller than the wavelength, and a value for a range is a mean over photon energy. The dip is the lowest clear local minimum from 390 to 750 nm, and its place is only rough.", "r²SCAN puts the filled d bands of Au too high, so any transitions from them begin too low, in a true metal by some tenths of an eV.", "The lowest plasmon is taken as the first energy at which ε₁ rises through zero with an ε₂ under 2, or under 5 if that zero is sharp. The strongest peak of energy loss can lie far higher. Over 8 eV ε₁ often grazes zero, so the plasmon can be many eV wide, and another zero could have counted. Its energy hasn't been tested against measurement."], "structure": {"cell": {"a": 3.138, "c": 8.406}, "sites": [["Zr", "2g", 0, 0, 0.2357], ["Au", "1c", 0.5, 0.5, 0], ["In", "1d", 0.5, 0.5, 0.5]], "relaxed_in": "r²SCAN", "starting_structure": "a calculated one from the Alexandria database"}, "values": {"unscreened_plasma_energy_of_free_electrons_eV": 4.57, "least_unscreened_plasma_energy_over_polarisations_eV": 3.59, "polarisation_of_plasmon_and_onset": "across c", "lowest_plasmon_eV": 13.07, "interband_onset_eV": null, "reflectance_percent": {"450 nm": 44, "550 nm": 45, "633 nm": 47, "650 nm": 49}, "permittivity_at_633_nm": {"ε1": -0.76, "ε2": 13}, "dip_in_reflectance": {"wavelength_nm": 410, "reflectance_percent": 43}, "interband_ε2": {"0.5 eV": 64, "0.75 eV": 45, "1 eV": 38, "1.25 eV": 27, "1.5 eV": 20, "2 eV": 12, "3 eV": 13, "5 eV": 11}, "plasmonic_quality_−ε1/ε2_at_633_nm": 0.06, "colour_CIELAB": {"L*": 73, "a*": 1, "b*": 1, "C*": 1}, "sunlight_absorbed_by_an_opaque_piece_percent": 43, "daylight_through_a_10_nm_film_percent": 33, "width_of_hyperbolic_range_eV": 0.0, "absorption_of_a_small_sphere_in_water_um2_per_um3": {"400 to 700 nm": 17, "700 to 1350 nm": 6.1}, "mean_interband_ε2_from_800_to_2500_nm": 37}, "ground_state": {"method": "r²SCAN", "program": "dft", "energy_above_hull_meV_per_atom": 23, "magnetic_order": "none"}, "notes_on_the_results": {"notes": ["The free electrons' plasma energy is 4.57 eV (5.0 across c and 3.6 along c). The plasmon is given for light polarised across c, where the crystal conducts best. That polarisation's ε₁ first rises through zero at 2.05 eV, but with an ε₂ of 13 that is too damped to count as a plasmon. The lowest zero that is sharp, or has little loss, is the plasmon at 13.07 eV.", "Up to 8 eV, the mean ε₂ of the transitions between bands has a local peak of 12 at 5.2 eV. For light polarised across c, the ε₂ of the transitions between bands is already over 1 at 0.3 eV, the lowest energy that is looked at, so no onset is given. A clear window, in which it stays under 1 just above the plasmon, is looked for only where the plasmon lies under 5 eV.", "At 633 nm, by axis, ε is −1.6 + 13i across c and 0.91 + 12i along c. Depending on the polarisation, it reflects 49% across c and 44% along c, a contrast of 5 points.", "The absorption of a small sphere of it in water has no strong, clear peak between 0.5 and 5 eV, but rises to 41 μm² per μm³ by 5 eV. The sphere's plasmon needs ε₁ near −3.5 and a small ε₂.", "From 5.16 eV to 6.48 eV, ε₁ is negative for one polarisation and positive for another, and that is the widest of several such stretches. But to count as hyperbolic it has to be larger in size than ε₂ in both, and no such range is 0.05 eV wide. Within that stretch it comes nearest at 6.08 eV, where ε is −3.7 + 7.3i across c and 3.2 + 8.4i along c."]}, "run_times": {"this_property": ["r²SCAN single point with independent-particle optics (4 atoms, 726 k-points, 363-point k-mesh for the optics, 65 bands, k·p interpolation between the k-points): 34 s on 4 vCPUs (AMD EPYC)."]}}